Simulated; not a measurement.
{"formula": "Ca3Ag2In", "space_group": "P4/mmm", "property": "relaxed structure and formation energy", "method": {"name": "r²SCAN", "program": "dft", "known_error": "On alloys and other crystals with few anions or none in our tests, it missed measured formation enthalpies by 0.05 eV per atom and volumes by 1.5% on average. Its competing phases and elements may have used any of our builds. Put on one zero, their energies agreed within 0.13 meV per atom in nine of ten, but about one magnetic run in fifty ended in another state."}, "notes": ["A learned potential took the relaxation's first steps, and DFT finished it. No distortion of lower symmetry was looked for, except any that an order of spins or orbitals brings, so the crystal may be unstable against one.", "The hull is built from a list of measured and predicted phases of these elements, in the same method. Most of those were relaxed by a learned potential and then loosely by DFT, which in a few left the potential's cell as it was.", "In our tests the cohesive energies of 22 transition metals missed by 0.4 eV per atom on average, and a compound carries its elements' errors in proportion.", "The states at the Fermi level are averaged over about 0.1 eV.", "A label such as Ca1 counts that element's sites, in the structure's order.", "The formation energy is relative to fcc Ca, fcc Ag and tetragonal In."], "structure": {"cell": {"a": 3.654, "c": 11.728}, "sites": [["Ca", "1a", 0, 0, 0], ["Ca", "2g", 0, 0, 0.3208], ["Ag", "2h", 0.5, 0.5, 0.1615], ["In", "1d", 0.5, 0.5, 0.5]], "relaxed_in": "r²SCAN", "before_relaxation": {"source": "a calculated one from the Alexandria database", "space_group": "P4/mmm", "cell": {"a": 3.658, "c": 11.963}, "sites": [["Ca", "1a", 0, 0, 0], ["Ca", "2g", 0, 0, 0.3191], ["Ag", "2h", 0.5, 0.5, 0.1596], ["In", "1d", 0.5, 0.5, 0.5]]}}, "values": {"formation_energy_eV_per_atom": -0.378, "energy_above_hull_meV_per_atom": 22, "cohesive_energy_eV_per_atom": 2.78, "band_gap_eV": 0.0, "states_at_fermi_level_per_eV_per_atom": 0.58, "unenhanced_sommerfeld_coefficient_mJ_per_K2_per_mol_of_atoms": 1.36, "density_g_per_cm3": 4.78, "volume_Å3_per_atom": 26.09, "magnetic_order": "none", "dimensions_of_bonding": 3, "is_polar": false, "nearest_neighbours_Å": {"Ca–Ag": 3.19, "Ca–In": 3.33}, "neighbours": {"Ca1": "8 Ag at 3.20 Å and 6 Ca (4 at 3.65 and 2 at 3.76 Å)", "Ca2": "4 Ag at 3.19 Å, 4 In at 3.33 Å and 5 Ca (4 at 3.65 and 1 at 3.76 Å)", "Ag": "8 Ca (4 at 3.19 and 4 at 3.20 Å) and 4 Ag at 3.65 Å", "In": "8 Ca at 3.33 Å and 4 In at 3.65 Å"}, "shortest_distances_of_other_pairs_Å": {"Ag–In": 3.97}, "lowest_mixture_of_other_formulas": [{"formula": "CaAg", "space_group": "Pnma", "share_of_atoms": 0.667, "formation_energy_eV_per_atom": -0.308, "structure_is_by_analogy": true}, {"formula": "CaIn", "space_group": "I4/mmm", "share_of_atoms": 0.333, "formation_energy_eV_per_atom": -0.586, "structure_is_from": "the Materials Project"}], "energy_above_that_mixture_meV_per_atom": 22}, "notes_on_the_results": {"notes": ["The CaAg in the mixture lies 2 meV per atom below a measured form, which is in space group Cmcm (COD 1509163).", "Another structure of this formula, one from Alexandria in space group Cmmm, lies 2 meV per atom below the crystal, which counts as a tie, and has nearly the same volume.", "No lower state came from starting with parallel or opposed spins."]}, "run_times": {"relaxation_and_ground_state": ["The learned potential PET-MAD, first guess at the structure, which DFT may not use (6 atoms): 15 s on 4 vCPUs (AMD EPYC).", "r²SCAN single point, 13 runs: from 5 s (6 atoms, 196 k-points, light settings) to 21 s (6 atoms, 196 k-points, spin-polarised, light settings) on 4 vCPUs, summing to 2.5 min.", "r²SCAN single point (12 atoms, 128 k-points, spin-polarised, light settings): 8 s on 16 vCPUs (AMD EPYC).", "r²SCAN relaxation (6 atoms, 256 k-points, 4 steps): 20 s on 4 vCPUs (Intel Xeon).", "r²SCAN relaxation (6 atoms, 588 k-points, 4 steps): 12 s on 16 vCPUs (AMD EPYC).", "r²SCAN single point with band energies (6 atoms, 288 k-points, bands at 149 k-points): 42 s on 4 vCPUs (Intel Xeon).", "Together these used 21 vCPU-minutes."]}}